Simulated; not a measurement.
{"formula": "Li3NiAl2O6", "space_group": "P-1", "property": "magnetic ground state among collinear orders", "method": {"name": "r²SCAN+U (U = 2.4 eV on Ni)", "program": "dft", "known_error": "On oxides and halides with a U in our tests, it told rightly whether a magnet has a net moment or is an antiferromagnet in 158 of 184, missed measured ordered moments by 0.3 μB on average, and gave an order to 10 of 11 that really have none. Its competing phases and elements may have used any of our builds. Put on one zero, their energies agreed within 0.13 meV per atom in nine of ten, but about one magnetic run in fifty ended in another state."}, "notes": ["The moments are spins alone, and a site's is that within a sphere whose radius is about 0.4 of its atom's shortest bond.", "A label such as O1 counts that element's sites, in the structure's order.", "In our tests on oxides, the gap in r²SCAN with a U missed measured ones by 0.5 eV on average, and was about as often too wide as too narrow."], "caution": "Some of these results are doubtful; see the notes after them.", "values": {"magnetic_order": "antiferromagnetic", "kind_of_order_is_decided_in_this_method": true, "net_moment_μB_per_formula_unit": 0.0, "site_moments_μB": {"Ni": [0.96, -0.96], "O1": [0.12, -0.12]}, "list_of_orders": [{"order": "the ground state's order (spins opposed in all of the Ni–Ni pairs at 2.83 Å, all at 4.98 Å and none at 7.38 Å)", "energy_meV_per_magnetic_atom": -5.0}, {"order": "spins opposed in all of the Ni–Ni pairs at 2.83 Å, all at 4.98 Å and all at 7.38 Å", "energy_meV_per_magnetic_atom": -4.8}, {"order": "spins opposed in all of the Ni–Ni pairs at 2.83 Å, none at 4.98 Å and none at 7.38 Å", "energy_meV_per_magnetic_atom": -4.6}, {"order": "spins opposed in all of the Ni–Ni pairs at 2.83 Å, none at 4.98 Å and all at 7.38 Å", "energy_meV_per_magnetic_atom": -4.4}, {"order": "parallel spins", "energy_meV_per_magnetic_atom": 0}]}, "structure": {"cell": {"a": 2.832, "b": 4.977, "c": 7.376, "alpha": 72.03, "beta": 80.35, "gamma": 89.36}, "sites": [["Li", "1a", 0, 0, 0], ["Li", "2i", 0.33, 0.0005, 0.3353], ["Ni", "1e", 0.5, 0.5, 0], ["Al", "2i", 0.1755, 0.5043, 0.6658], ["O", "2i", 0.1179, 0.7282, 0.8314], ["O", "2i", 0.2533, 0.2845, 0.4936], ["O", "2i", 0.395, 0.7122, 0.1782]], "relaxed_in": "r²SCAN+U (U = 2.4 eV on Ni)", "starting_structure": "a guess, made by putting other elements into another crystal's structure, and relaxing or resizing it with learned potentials"}, "ground_state": {"method": "r²SCAN+U", "program": "dft", "energy_above_hull_meV_per_atom": 2}, "notes_on_the_results": {"notes": ["By their coarse meshes of k-points, the list's energies can be several meV off.", "Spins are opposed in all of the Ni–Ni pairs at 2.83 Å. The spins form alternating (1 −1 0) layers, 2.4 Å apart.", "This is the lowest state found from ten collinear starts. The list's distances and energies, per Ni, are from rougher runs with fewer k-points, on the structure relaxed from parallel spins. With the full k-points, and relaxed only where that promised a gain, this state lies 5.0 meV per Ni below parallel spins. Relaxing this order promised next to no gain, so its structure is the one to which the parallel start relaxed. The list leaves out further states, from −0.8 up.", "The electrons with a U may settle in several states, and this is the lowest that a search found in this cell."]}}